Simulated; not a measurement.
{"formula": "Ba4Zn3F14", "space_group": "P-62m", "property": "electric field gradients and quadrupole couplings", "method": {"name": "r²SCAN", "program": "dft", "known_error": "In our tests on 74 crystals, 83 quadrupole couplings of various elements lay typically 10% from the measured ones, and within 25% four times in five, though small ones can be far off."}, "notes": ["The gradients are for atoms at rest. Vzz is the tensor's principal value of largest size. A coupling is the size of eQVzz/h, for the isotope's tabulated quadrupole moment Q (Stone, IAEA, INDC(NDS)-0833, 2021). A site's number counts its element's sites in the structure's order.", "The remaining notes are on the crystal's structure and ground state.", "The gap of a halide in r²SCAN is typically 25 to 35% too narrow, by our tests."], "structure": {"cell": {"a": 7.09, "c": 7.428}, "sites": [["Ba", "2c", "1/3", "2/3", 0], ["Ba", "2e", 0, 0, 0.2431], ["Zn", "3g", 0.4729, 0, 0.5], ["F", "2d", "1/3", "2/3", 0.5], ["F", "3f", 0.73, 0, 0], ["F", "3g", 0.7503, 0, 0.5], ["F", "6i", 0.3947, 0, 0.2477]], "relaxed_in": "r²SCAN", "starting_structure": "a guess, made by putting other elements into another crystal's structure, and relaxing or resizing it with learned potentials"}, "values": {"sites": {"Ba1": {"Vzz_1e21_V_per_m2": 10.1, "asymmetry": 0.0, "isotope": "137Ba", "quadrupole_coupling_size_MHz": 57.7, "highest_NQR_line_MHz": 28.9}, "Ba2": {"Vzz_1e21_V_per_m2": -2.04, "asymmetry": 0.0, "isotope": "137Ba", "quadrupole_coupling_size_MHz": 11.6, "highest_NQR_line_MHz": 5.82}, "Zn": {"Vzz_1e21_V_per_m2": -3.64, "asymmetry": 0.77, "Vzz_axis": "along c", "isotope": "67Zn", "quadrupole_coupling_size_MHz": 10.7, "highest_NQR_line_MHz": 2.95}, "F1": {"Vzz_1e21_V_per_m2": -6.89, "asymmetry": 0.0}, "F2": {"Vzz_1e21_V_per_m2": -0.83, "asymmetry": 0.76}, "F3": {"Vzz_1e21_V_per_m2": 5.44, "asymmetry": 0.09}, "F4": {"Vzz_1e21_V_per_m2": 6.9, "asymmetry": 0.05}}}, "ground_state": {"method": "r²SCAN", "program": "dft", "energy_above_hull_meV_per_atom": 16, "magnetic_order": "none"}, "run_times": {"this_property": ["r²SCAN single point with electric field gradients (21 atoms, 135 k-points): 28 s on 4 vCPUs (AMD EPYC)."]}}